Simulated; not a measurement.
{"formula": "Ba5Sr2Ca", "space_group": "Pmc2_1", "property": "relaxed structure and formation energy", "method": {"name": "r²SCAN", "program": "dft", "known_error": "On alloys and other crystals with few anions or none in our tests, it missed measured formation enthalpies by 0.05 eV per atom and volumes by 1.5% on average. Its competing phases and elements may have used any of our builds. Put on one zero, their energies agreed within 0.13 meV per atom in nine of ten, but about one magnetic run in fifty ended in another state."}, "notes": ["A learned potential took the relaxation's first steps, and DFT finished it. No distortion of lower symmetry was looked for, except any that an order of spins or orbitals brings, so the crystal may be unstable against one.", "The hull is built from a list of measured and predicted phases of these elements, in the same method. Most of those were relaxed by a learned potential and then loosely by DFT, which in a few left the potential's cell as it was.", "The states at the Fermi level are averaged over about 0.1 eV.", "A label such as Ba1 counts that element's sites, in the structure's order.", "The formation energy is relative to bcc Ba, fcc Sr (ferromagnetic in r²SCAN, unlike the real metal; the moments lower that metal by about 8 meV per Sr atom) and fcc Ca."], "caution": "Some of these results are doubtful; see the notes after them.", "values": {"formation_energy_eV_per_atom": 0.007, "energy_above_hull_meV_per_atom": 25, "cohesive_energy_eV_per_atom": 1.98, "band_gap_eV": 0.0, "states_at_fermi_level_per_eV_per_atom": 1.03, "unenhanced_sommerfeld_coefficient_mJ_per_K2_per_mol_of_atoms": 2.42, "density_g_per_cm3": 3.05, "volume_Å3_per_atom": 61.32, "magnetic_order": "antiferromagnetic", "kind_of_order_is_decided_in_this_method": false, "net_moment_μB_per_formula_unit": 0.0, "dimensions_of_bonding": 3, "is_polar": true, "nearest_neighbours_Å": {"Ba–Ca": 4.17, "Ba–Sr": 4.22}, "neighbours": {"Ba1 and Ba3": "1 Ca at 4.18 to 4.22 Å, 7 Ba at 4.30 to 4.65 Å and 4 Sr at 4.39 to 4.70 Å", "Ba2": "4 Sr (2 at 4.22 and 2 at 4.30 Å), 2 Ca at 4.26 and 4.33 Å and 6 Ba at 4.37 to 4.87 Å", "Ba4 and Ba5": "2 Ca at 4.17 to 4.27 Å, 4 Sr at 4.24 to 4.38 Å and 6 Ba at 4.51 to 4.87 Å", "Sr1 and Sr2": "10 Ba at 4.22 to 4.70 Å", "Ca": "8 Ba at 4.17 to 4.33 Å"}, "lowest_mixture_of_other_formulas": [{"formula": "Ba13Sr2", "space_group": "P-1", "share_of_atoms": 0.721, "formation_energy_eV_per_atom": -0.022, "structure_is_from": "Alexandria"}, {"formula": "Sr2Ca", "space_group": "P-3m1", "share_of_atoms": 0.231, "formation_energy_eV_per_atom": -0.01, "structure_is_from": "our own calculations"}, {"formula": "Ca", "share_of_atoms": 0.048}], "energy_above_that_mixture_meV_per_atom": 25}, "structure": {"cell": {"a": 6.765, "b": 16.876, "c": 8.594}, "sites": [["Ba", "2a", 0, 0.0038, 0], ["Ba", "2a", 0, 0.2488, 0.3886], ["Ba", "2a", 0, 0.492, 0.8131], ["Ba", "2b", 0.5, 0.1308, 0.7248], ["Ba", "2b", 0.5, 0.3695, 0.0794], ["Sr", "2b", 0.5, 0.1254, 0.2221], ["Sr", "2b", 0.5, 0.3711, 0.582], ["Ca", "2a", 0, 0.2478, 0.8929]], "relaxed_in": "r²SCAN", "before_relaxation": {"source": "a calculated one from the Alexandria database", "space_group": "Pbam", "cell": {"a": 8.674, "b": 17.324, "c": 6.284}, "sites": [["Ba", "2a", 0, 0, 0], ["Ba", "4g", 0.0039, 0.2538, 0], ["Ba", "4h", 0.2427, 0.6217, 0.5], ["Sr", "4h", 0.2497, 0.8768, 0.5], ["Ca", "2c", 0, 0.5, 0]]}}, "notes_on_the_results": {"notes": ["The crystal's relaxation began in space group Pbam with 16 atoms in the primitive cell, and didn't keep that symmetry.", "Another structure of this formula, one from Alexandria in space group Pbam, lies 4 meV per atom below the crystal, which counts as a tie, and has nearly the same volume.", "The magnetic order is undecided, since the lowest states are too close to rank with confidence. Only some starts reach its moments, and DFT often gives such a metal moments that the real one lacks, so this one's may not be real."]}, "run_times": {"relaxation_and_ground_state": ["The learned potential PET-MAD, first guess at the structure, which DFT may not use (16 atoms): 12 s on 4 vCPUs (AMD EPYC).", "r²SCAN single point, 2 runs (16 atoms): 31 s (40 k-points, light settings) and 1.7 min (12 k-points, spin-polarised) on 4 vCPUs (AMD EPYC).", "r²SCAN single point, 21 runs (spin-polarised, light settings): from 33 s (16 atoms, 40 k-points) to 3.1 min (32 atoms, 24 k-points) on 16 vCPUs (AMD EPYC), summing to 29 min.", "r²SCAN relaxation, 14 runs: from 23 s (16 atoms, 96 k-points, 2 steps) to 8.9 min (32 atoms, 72 k-points, spin-polarised, 7 steps) on 16 vCPUs (AMD EPYC), summing to 56 min.", "r²SCAN single point with band energies (32 atoms, 48 k-points, bands at 52 k-points, spin-polarised): 6.3 min on 16 vCPUs (AMD EPYC).", "Together these used 24 vCPU-hours."]}}